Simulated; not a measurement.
{"formula": "CaLaIr2Ga", "space_group": "Imm2", "property": "electric field gradients and quadrupole couplings", "method": {"name": "r²SCAN", "program": "dft", "known_error": "These runs use's own PAW data, which differ from the ground state's."}, "notes": ["The gradients are for atoms at rest. Vzz is the tensor's principal value of largest size. A coupling is the size of eQVzz/h, for the isotope's tabulated quadrupole moment Q (Stone, IAEA, INDC(NDS)-0833, 2021).", "Spin–orbit coupling is left out, which can move the gradients at and beside Ir. In our tests it moved some heavy elements' by next to nothing, and Bi's in Bi₂Se₃ by over half."], "caution": "Some of these results are doubtful; see the notes after them.", "structure": {"cell": {"a": 4.092, "b": 5.834, "c": 8.916}, "sites": [["Ca", "2a", 0, 0, 0], ["La", "2a", 0, 0, 0.3966], ["Ir", "4d", 0, 0.2611, 0.7023], ["Ga", "2b", 0, 0.5, 0.2025]], "relaxed_in": "r²SCAN", "starting_structure": "a guess, made by putting other elements into another crystal's structure, and relaxing or resizing it with learned potentials"}, "values": {"sites": {"Ca": {"Vzz_1e21_V_per_m2": -3.36, "asymmetry": 0.53, "isotope": "43Ca", "quadrupole_coupling_size_MHz": 3.32, "highest_NQR_line_MHz": 0.691}, "La": {"Vzz_1e21_V_per_m2": -13.1, "asymmetry": 0.5, "isotope": "139La", "quadrupole_coupling_size_MHz": 65.2, "highest_NQR_line_MHz": 13.6}, "Ir": {"Vzz_1e21_V_per_m2": -38.2, "asymmetry": 0.66, "Vzz_axis": "towards a neighbouring Ir", "isotope": "191Ir", "quadrupole_coupling_size_MHz": 753, "highest_NQR_line_MHz": 403}, "Ga": {"Vzz_1e21_V_per_m2": 13.7, "asymmetry": 0.4, "isotope": "69Ga", "quadrupole_coupling_size_MHz": 56.5, "highest_NQR_line_MHz": 29.0}}}, "ground_state": {"method": "r²SCAN", "program": "dft", "energy_above_hull_meV_per_atom": 0, "magnetic_order": "none"}, "notes_on_the_results": {"notes": ["By Löwdin's projections in the DFT code, Ir's d orbitals hold 8.16 electrons, and dxy + dx²−y² − (dxz + dyz)/2 − dz² is +0.10, with z along the axis of Vzz. These counts move charge from anions to cations, so they compare only between sites with like neighbours, and to about 0.03 electron. A positive imbalance makes Vzz more positive, but uneven p orbitals, which aren't counted, often outweigh it.", "The gradient at Ir is less sure than the known error says.", "At Ca, La and Ga, a coarser mesh of k-points may change the gradient by up to a quarter, or by 0.04 × 10²¹ V/m² where it is small."]}, "run_times": {"this_property": ["r²SCAN single point with electric field gradients (5 atoms, 3,645 k-points): 68 s on 4 vCPUs (Intel Xeon).", "r²SCAN single point with electric field gradients on a coarser k-mesh as a check (5 atoms, 1,728 k-points): 76 s on 4 vCPUs (Intel Xeon).", "r²SCAN single point (5 atoms, 864 k-points): 30 s on 4 vCPUs (AMD EPYC).", "Together these used 12 vCPU-minutes."]}}